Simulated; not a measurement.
{"formula": "BeZnSi2As4", "space_group": "I-4", "property": "point defect", "of": {"defect": "Si on Be's site"}, "method": {"name": "r²SCAN supercell at one k-point, searched from several starting structures in PBEsol, corrected for its size, and set against HSE06's band edges", "program": "VASP 6.6.1, with our DFT code for the band edges and the permittivity, and pydefect 0.10.1 for the correction", "known_error": "This sort of defect wasn't checked systematically, but donors' levels deeper than 0.1 eV were 0.4 eV from measured ones on average, and anion vacancies' 0.6 eV; formation energies were 0.5 eV off for Schottky and Frenkel pairs, nearly all in halides, and a like calculation of neutral oxygen vacancies was 0.8 eV off."}, "notes": ["Charges from +2 to 0 were calculated, in a supercell of 48 atoms whose images lie 10.2 Å apart. There, at one mean-value k-point, away from Γ, VASP relaxed twelve defect structures with PBEsol, and then, with r²SCAN, the best at each charge that the defect held. A relaxation stops, often at its first step in the second functional, once it is predicted to gain under 4 meV more in the first or 8 meV in the second, and that gain is counted. One that runs out of steps may have up to 50 meV left. The size correction (after Kumagai and Oba) uses a static permittivity of 11.5 to 11.7 by axis.", "Only the nearest neighbours are listed, so longer bonds may be left out.", "The remaining notes are on the crystal's structure and ground state.", "The gap in r²SCAN is typically 20 to 30% too narrow, by our tests."], "caution": "Some of these results are doubtful; see the notes after them.", "structure": {"cell": {"a": 5.464, "c": 10.814}, "sites": [["Be", "2a", 0, 0, 0], ["Zn", "2c", 0, 0.5, 0.25], ["Si", "2b", 0, 0, 0.5], ["Si", "2d", 0, 0.5, 0.75], ["As", "8g", 0.2374, 0.248, 0.8802]], "relaxed_in": "r²SCAN", "starting_structure": "a calculated one from the Open Quantum Materials Database"}, "values": {"host_band_gap_eV": 1.76, "stable_charges": [2, 1, 0], "further_charges_may_be_stable": true, "transition_levels": [{"charges": "+2/+1", "above_valence_band_eV": 1.12, "below_conduction_band_eV": 0.64}, {"charges": "+1/0", "above_valence_band_eV": 1.42, "below_conduction_band_eV": 0.34}], "formation_energy_with_fermi_level_at_valence_band_top_eV": {"+2": -0.3, "+1": 0.82, "0": 2.24}, "formation_energy_with_fermi_level_in_mid_gap_eV": 1.46, "growth_for_these_energies": {"favours_the_defect": "most", "chemical_potentials_from_elements_at_0_K_eV": {"Si": 0.0, "Be": -0.69}, "in_equilibrium_with": ["the phases into which the crystal would decompose, in its place", "solid BeSiAs₂ from the Materials Project", "solid SiAs (structure by analogy)"]}, "opposite_growth": {"chemical_potentials_from_elements_at_0_K_eV": {"Si": -0.45, "Be": -0.28}, "in_equilibrium_with": ["the phases into which the crystal would decompose, in its place", "solid BeSiAs₂ from the Materials Project", "solid ZnSiAs₂ from the Materials Project", "solid Zn₃As₂ from the Materials Project", "solid ZnAs₂ from the Materials Project"], "adds_to_formation_energy_eV": 0.85}, "unpaired_electrons": {"+2": 0, "+1": 1, "0": 0}, "capture_of_a_carrier": {"charge_before": 1, "captures": "hole", "zero_phonon_line_eV": 1.12, "relaxation_energy_eV": 0.25, "mean_phonon_energy_meV": 34, "huang_rhys_factor": 7.4, "classical_barrier_to_nonradiative_capture_eV": 0.73, "emission_peak_if_radiative_eV": 0.86, "emission_width_at_300_K_eV": 0.29}}, "ground_state": {"method": "r²SCAN", "program": "our DFT code", "energy_above_hull_meV_per_atom": 10, "magnetic_order": "none"}, "notes_on_the_results": {"notes": ["Aligned by the mean electrostatic potential, HSE06's valence-band top lies 0.23 eV below r²SCAN's, and its conduction-band bottom 0.12 eV above r²SCAN's, whose gap is 1.42 eV with the supercell's settings. Unless it is said below, a deep level stays put while those edges move, so its depth changes by that edge's shift.", "At a charge of +2, it has 4 As at 2.38 Å, where Be had 4 As at 2.28 Å. At a charge of +1, with one unpaired electron and 72% of the atoms' spin on three Si and two As, it has 4 As at 2.37 to 2.40 Å, where Be had 4 As at 2.28 Å. At a charge of 0, it has 3 As at 2.39 Å, 2 Si at 2.84 to 2.90 Å and 1 Zn at 2.85 Å, where Be had 4 As at 2.28 Å (of which 1 As is now 3.60 Å away), and lies 1.4 Å off the site.", "These energies put the crystal 10 meV per atom above its competing phases of other formulas, which is within the functional's error, so it is taken as level with them, which narrows the chemical potentials' range or fixes them.", "At a charge of +1 the defect can capture a hole from the valence-band top, which frees 1.12 eV. The atoms then move, by 2.2 amu^½ Å in mass-weighted distance, and give 0.25 eV to phonons, so the emission peaks at 0.86 eV. Of that relaxation, 0.03 eV is the correction for the cell's size, mostly for the ions' polarisation beyond it. The motion and its forces are only those within the cell. By the forces that set off that motion, the phonons' mean energy is 34 meV, and so the Huang–Rhys factor is 7.4. That makes the band 0.22 eV wide at half its height in the cold, and 0.29 eV at 300 K. The two states' parabolas cross 0.73 eV up, which is the classical barrier to capture without light. Any error in HSE06's gap passes into these energies. Stiff modes rule the phonons' mean energy, so the Huang–Rhys factor is a lower bound. In our tests in GaN, this method's emission peaks were 0.15 to 0.9 eV too low.", "No run was made at a negative charge, since the search stops where PBEsol shows no level of the defect's own for more electrons, so such a state isn't ruled out.", "With the Fermi level less than 0.15 eV above the valence-band top its energy is below zero, so it would form until it had pushed the Fermi level back."]}, "run_times": {"this_property": ["Our DFT code, r²SCAN single point (8 atoms, 75 k-points): 8 s on 4 vCPUs (AMD EPYC).", "Our DFT code, HSE06 single point with band energies (8 atoms, 5×5×5 k-mesh, bands at 4 k-points): 80 s on 16 vCPUs (AMD EPYC).", "Our DFT code, r²SCAN single point with band energies (8 atoms, 128 k-points, bands at 4 k-points): 11 s on 4 vCPUs (AMD EPYC).", "Our DFT code, r²SCAN DFPT Γ-point phonons, permittivity and Born charges with their ground state (8 atoms, 128 k-points, 432-point k-mesh for the density and further k-points of its own for the field's response): 55 s on 16 vCPUs (AMD EPYC).", "pydefect, finite-size charge corrections, 11 runs: 2 to 3 s each on 4 vCPUs (AMD EPYC), summing to 30 s.", "Its runs, timed or not, include those on the perfect crystal, and any on an element, but not those behind its hull of competing phases."]}}